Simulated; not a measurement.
{"formula": "CoTiO3", "space_group": "R-3", "property": "the electronic and static permittivities, Born charges and optical vibrations at Γ", "method": {"name": "the dielectric response, starting from the crystal as relaxed in r²SCANh", "program": "our DFT code", "run_in": "PBEsol+U", "as_run": ["Perturbation theory here doesn't take r²SCANh with spin, so the crystal was relaxed again in PBEsol+U, with a U of 3.32 eV on Co. Its cell is then 0.1% smaller, and its gap on the k-mesh is 2.42 eV."], "in_general": "Perturbation theory gives the electronic permittivity and Born charges, without dispersion corrections. Where it can't take the ground state's functional, the crystal is relaxed in another. Harmonic vibrations give the ions' part. Against measurements, r²SCAN's electronic permittivity was typically 5% off (HSE06's 2%), at worst 31% high or 66% low, and the top frequency 3%. Across 120 crystals, r²SCAN's static permittivity was typically 4% off below 20, and 21% above. Our DFT code gives the electrons' response and force constants. A repeat uses VASP. Our own scripts take slopes where VASP gives only forces or Berry phases, impose symmetry and sum rules, find the modes, and apply Gonze and Lee's formulas.", "caveats": ["In our tests on other crystals, without a U, PBEsol's electronic permittivity was typically 10% above measurement, and more at narrow gaps."]}, "notes": ["Our DFT code calculated the response to a field and the vibrations at Γ by perturbation theory in PBEsol+U, for the relaxed crystal, in its magnetic order."], "values": {"electronic_permittivity": 6.6, "static_permittivity": 22.8, "refractive_index": 2.569, "birefringence": 0.197, "lowest_optical_vibration_at_Γ_in_cm⁻¹": 166, "highest_vibration_at_Γ_without_the_longitudinal_shift_in_cm⁻¹": 679, "highest_vibration_at_Γ_with_the_longitudinal_shift_in_cm⁻¹": 727}, "structure": {"cell": {"a": 5.049, "c": 13.836}, "sites": [["Co", "6c", 0, 0, 0.144], ["Ti", "6c", 0, 0, 0.3551], ["O", "18f", 0.0181, 0.3712, 0.9206]], "relaxed_in": "r²SCANh", "starting_structure": "a measured one from the Crystallography Open Database"}, "notes_on_the_results": {"notes": ["Perturbation theory here doesn't take r²SCANh with spin, so the crystal was relaxed again in PBEsol+U, with a U of 3.32 eV on Co. Its cell is then 0.1% smaller, and its gap on the k-mesh is 2.42 eV. In our tests on other crystals, without a U, PBEsol's electronic permittivity was typically 10% above measurement, and more at narrow gaps.", "Electronic permittivity ε∞, with the ions held: 6.93 in the plane of a and b and 5.93 along c, with a mean of 6.60. Well below the gap and above the vibrations, the mean gives a refractive index of 2.569, and the birefringence is 0.197, with the lower index for a field along c.", "Born charges in e, as means over directions: Co +2.46 (principal values +2.30, +2.30 and +2.79), Ti +5.20 (principal values +3.69, +5.95 and +5.95), O −2.55 (principal values −3.79, −2.50 and −1.38).", "Static permittivity, with the ions free and the cell held: 25.1 in the plane of a and b and 18.2 along c, with a mean of 22.8. Of the 16.2 that the ions add to the mean, 5.96 comes from the vibration at 290 cm⁻¹ (kinetic energy 74% O and 16% Co), 2.96 from that at 233 cm⁻¹ (51% Co and 46% O) and 2.44 from that at 505 cm⁻¹ (86% O and 13% Ti). The lowest vibration that adds 0.1 or more is at 225 cm⁻¹ (43% Co, 41% Ti and 16% O), and adds 1.33. The polar vibrations' mean frequency, weighted by what each adds and taken over inverse squares, is 299 cm⁻¹.", "Optical vibrations at Γ, without the longitudinal shift, run from 166 to 679 cm⁻¹, and number 27. The lowest one's kinetic energy is 88% Co and 11% Ti, and the highest one's 99% O. With the field that a long polar wave brings, the highest frequency in any direction is 727 cm⁻¹, and that vibration's kinetic energy is 69% O and 29% Ti."]}, "run_times": {"this_calculation": ["Our DFT code, PBEsol+U single point, 4 runs (20 atoms, spin-polarised): from 10 s (32 k-points, light settings) to 20 s (49 k-points) on 4 vCPUs (Intel Xeon), summing to 57 s.", "Our DFT code, PBEsol+U single point (20 atoms, 242 k-points, spin-polarised): 8 s on 16 vCPUs (AMD EPYC).", "Our DFT code, PBEsol+U search for the lowest filling of the orbitals, 2 runs (20 atoms, 16 k-points, spin-polarised, light settings): 6 to 83 s each on 4 vCPUs (Intel Xeon).", "Our DFT code, PBEsol+U relaxation (20 atoms, 49 k-points, spin-polarised, 5 steps): 11 s on 16 vCPUs (AMD EPYC).", "Our DFT code, PBEsol+U single point with band energies, 2 runs (20 atoms, 242 k-points, spin-polarised): 17 s (bands at 29 k-points) and 24 s (bands at 48 k-points) on 16 vCPUs (Intel Xeon).", "Our DFT code, PBEsol+U DFPT Γ-point phonons, permittivity and Born charges with their ground state (20 atoms, 81 k-points, 200-point k-mesh for the field's response in a reduced basis, spin-polarised): 28 min on 16 vCPUs (AMD EPYC).", "Together these used 8.0 vCPU-hours."]}}